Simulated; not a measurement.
{"series": "Si on P's site in different crystals, at a charge of −1, as a scatterer of heat", "what_changes": "the host, in order of its own conductivity", "about": "These values are gathered from the members' own records, and the series may have further members that aren't given here. A pair of members is compared in the methods that have both. The methods disagree on it if two put it in opposite orders, each by more than any stated margin, and it's otherwise too close to tell if one is within that margin. Signs are counted likewise. A percentage is null where the mean size is within the margin. Agreement between methods doesn't show that they're right.", "quantities": [{"quantity": "the thermal resistivity that 1e20 defects per cm³ add at 300 K, in m K/kW", "methods_and_checks": ["Each value is from VASP's force constants in that method, our T-matrix for one defect, and phono3py's Boltzmann equation, with our own sum over the three lowest branches. HSE06 and PBEsol take part of their force constants from r²SCAN, so the three aren't independent. Scattering by free carriers is left out, and for dopants that give them the measured added resistivity is typically four times r²SCAN's. For other impurities r²SCAN's is typically off by a factor of 1.6, either way. Both missed our pass mark of 1.5. Defects nearly always lower the conductivity, so the tally of signs says little here."], "members": [{"member": "InP", "r²SCAN": 4.61, "HSE06": 4.03, "PBEsol": 6.05}, {"member": "GaP", "r²SCAN": 1.47, "HSE06": 1.51, "PBEsol": 2.1}, {"member": "AlP", "r²SCAN": 1.54, "HSE06": 1.51, "PBEsol": 1.68}, {"member": "BP", "r²SCAN": 0.143, "HSE06": 0.161, "PBEsol": 0.177}], "agreement": {"all methods": {"on_each_member's_sign": {"agree": 4, "disagree": 0}, "on_each_pair's_order": {"agree": 5, "disagree": 1}}, "HSE06 against r²SCAN": {"on_each_member's_sign": {"agree": 4, "disagree": 0}, "on_each_pair's_order": {"agree": 5, "disagree": 0, "too_close_to_tell": 1}, "mean_difference": -0.138, "mean_absolute_difference_as_percent_of_the_mean_size": 8.6, "mean_absolute_difference_in_changes_between_members_as_percent_of_their_mean_size": 14.2}, "PBEsol against r²SCAN": {"on_each_member's_sign": {"agree": 4, "disagree": 0}, "on_each_pair's_order": {"agree": 5, "disagree": 1}, "mean_difference": 0.561, "mean_absolute_difference_as_percent_of_the_mean_size": 28.9, "mean_absolute_difference_in_changes_between_members_as_percent_of_their_mean_size": 34.9}}}, {"quantity": "the fall in the conductivity, as a mean over directions, at 300 K with 1e20 defects per cm³, in per cent", "methods_and_checks": ["Each value is from VASP's force constants in that method, our T-matrix for one defect, and phono3py's Boltzmann equation, with our own sum over the three lowest branches. HSE06 and PBEsol take part of their force constants from r²SCAN, so the three aren't independent. Scattering by free carriers is left out, and for dopants that give them the measured added resistivity is typically four times r²SCAN's. For other impurities r²SCAN's is typically off by a factor of 1.6, either way. Both missed our pass mark of 1.5. Defects nearly always lower the conductivity, so the tally of signs says little here."], "members": [{"member": "InP", "r²SCAN": 22.6, "HSE06": 22.1, "PBEsol": 24.1}, {"member": "GaP", "r²SCAN": 13.1, "HSE06": 14.6, "PBEsol": 17.1}, {"member": "AlP", "r²SCAN": 14.2, "HSE06": 13.9, "PBEsol": 12.4}, {"member": "BP", "r²SCAN": 6.1, "HSE06": 7.6, "PBEsol": 7.8}], "agreement": {"margin": 1.0, "all methods": {"on_each_member's_sign": {"agree": 4, "disagree": 0}, "on_each_pair's_order": {"agree": 5, "disagree": 1}}, "HSE06 against r²SCAN": {"on_each_member's_sign": {"agree": 4, "disagree": 0}, "on_each_pair's_order": {"agree": 5, "disagree": 0, "too_close_to_tell": 1}, "mean_difference": 0.55, "mean_absolute_difference_as_percent_of_the_mean_size": 6.8, "mean_absolute_difference_in_changes_between_members_as_percent_of_their_mean_size": 15.4}, "PBEsol against r²SCAN": {"on_each_member's_sign": {"agree": 4, "disagree": 0}, "on_each_pair's_order": {"agree": 5, "disagree": 1}, "mean_difference": 1.35, "mean_absolute_difference_as_percent_of_the_mean_size": 16.1, "mean_absolute_difference_in_changes_between_members_as_percent_of_their_mean_size": 34.8}}}, {"quantity": "the guest's mean stiffness against being moved alone, as a change in per cent from that of the atom that it replaces", "methods_and_checks": ["Each value is from VASP's force constants in that method, our T-matrix for one defect, and phono3py's Boltzmann equation, with our own sum over the three lowest branches. HSE06 and PBEsol take part of their force constants from r²SCAN, so the three aren't independent. Scattering by free carriers is left out, and for dopants that give them the measured added resistivity is typically four times r²SCAN's. For other impurities r²SCAN's is typically off by a factor of 1.6, either way. Both missed our pass mark of 1.5."], "members": [{"member": "InP", "r²SCAN": 11.0, "HSE06": 10.0, "PBEsol": 9.0}, {"member": "GaP", "r²SCAN": 11.0, "HSE06": 8.0, "PBEsol": 9.0}, {"member": "AlP", "r²SCAN": 7.0, "HSE06": 6.0, "PBEsol": 6.0}, {"member": "BP", "r²SCAN": -8.0, "HSE06": -9.0, "PBEsol": -9.0}], "agreement": {"margin": 2.0, "all methods": {"on_each_member's_sign": {"agree": 4, "disagree": 0}, "on_each_pair's_order": {"agree": 4, "disagree": 0, "too_close_to_tell": 2}}, "HSE06 against r²SCAN": {"on_each_member's_sign": {"agree": 4, "disagree": 0}, "on_each_pair's_order": {"agree": 4, "disagree": 0, "too_close_to_tell": 2}, "mean_difference": -1.5, "mean_absolute_difference_as_percent_of_the_mean_size": 16.2, "mean_absolute_difference_in_changes_between_members_as_percent_of_their_mean_size": 9.8}, "PBEsol against r²SCAN": {"on_each_member's_sign": {"agree": 4, "disagree": 0}, "on_each_pair's_order": {"agree": 5, "disagree": 0, "too_close_to_tell": 1}, "mean_difference": -1.5, "mean_absolute_difference_as_percent_of_the_mean_size": 16.2, "mean_absolute_difference_in_changes_between_members_as_percent_of_their_mean_size": 6.6}}}]}